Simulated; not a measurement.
{"formula": "Eu3CdO", "space_group": "Pm-3m", "property": "orbital make-up of the electronic states", "method": {"name": "r²SCAN+rVV10, with Löwdin's projections of the states", "program": "our DFT code", "known_error": "In our tests on 61 crystals, our DFT code and VASP agreed within 0.05 eV on a centre and 1 point on a share nine times in ten, but another choice of orbitals often changes a share by 10 to 60% of itself, and typically moves a centre by 0.1 eV, or by 0.3 for an early metal's d and 0.7 for a metal's p."}, "notes": ["Our DFT code projects the states on free atoms' orbitals, made orthogonal by Löwdin's method, and our own script averages over energy, so counts and shares are approximate.", "A shell's centre is the mean energy of the middle 80% of its filled states, over all its element's atoms, and its marks are the means around their 10% and 90% points. Its count includes its share of the bonds, so a formally empty shell has one too.", "What a shell has below the lowest energy that is counted, as in the 2s bands of N, O and F, is left out, so its count can be short.", "In our tests against measurement (in arXiv:1505.05245 and arXiv:2007.11150), r²SCAN put the d states of Zn and Cd 1.6 to 3.2 eV too high.", "Energies are from the Fermi level, and states are counted down to −12 eV, or −17 for Cd 4d. A shell may have gaps between its marks, so its centre is a mean and needn't be a level. Weight in a distant band can pull a mark far out, and the centre too.", "Densities of states are of both spins, and are converged to about 5%, except beside narrow peaks and in dips. Those at the Fermi level are averaged over about 0.1 eV, so beside a steep edge they take in its tail.", "The rest of the states lies in shells that aren't named, such as most elements' outer s, or in no orbital, as between the atoms. Most metals' empty p shells aren't projected on, so their neighbours' counts and shares take in part of that weight.", "The d shell of Eu is wide enough to take in part of the neighbours' states, so its weight in the filled states and at the Fermi level can be too high.", "These states are calculated without spin–orbit coupling, which would split Eu 4f.", "The remaining notes are on the crystal's structure and ground state.", "r²SCAN puts Eu's filled 4f levels too high, which narrows the gap of a compound of divalent Eu or closes it, and its volume can be 5% too small. It also binds trivalent Eu too weakly, by about 0.6 eV for each Eu atom beyond its usual error, in our test against measurement."], "caution": "The crystal's structure or ground state is in some doubt; see the notes after the results.", "structure": {"cell": {"a": 5.003}, "sites": [["Eu", "3c", 0, 0.5, 0.5], ["Cd", "1a", 0, 0, 0], ["O", "1b", 0.5, 0.5, 0.5]], "relaxed_in": "r²SCAN+rVV10", "starting_structure": "a calculated one from the Alexandria database"}, "values": {"filled_shells": {"Eu 5d": {"electrons_per_atom": 1.5, "centre_eV": -1.91, "lower_mark_eV": -5.1, "upper_mark_eV": -0.2}, "Eu 4f": {"electrons_per_atom": 6.8, "centre_eV": -0.39, "lower_mark_eV": -0.6, "upper_mark_eV": -0.2}, "Cd 4d": {"electrons_per_atom": 9.9, "centre_eV": -8.63, "lower_mark_eV": -8.7, "upper_mark_eV": -8.6}, "O 2p": {"electrons_per_atom": 4.8, "centre_eV": -4.73, "lower_mark_eV": -5.4, "upper_mark_eV": -4.1}}, "states_at_the_fermi_level_per_eV_per_atom": 1.25, "mean_states_per_eV_per_atom_in_ranges_from_the_fermi_level": {"−1.5 to 0 eV": 3.2, "−0.3 to 0 eV": 4.4, "0 to 0.3 eV": 0.59, "0 to 1.5 eV": 0.56}, "shares_at_the_fermi_level_percent": {"Eu 4f": 51, "Eu 5d": 36, "O 2p": 1, "the rest": 12}, "states_at_the_fermi_level_per_eV_per_atom_of_its_element": {"Eu 5d": 0.75, "Eu 4f": 1.06, "Cd 4d": 0.011, "O 2p": 0.042}}, "ground_state": {"method": "r²SCAN+rVV10", "program": "our DFT code", "energy_above_hull_meV_per_atom": 0, "magnetic_order": "ferromagnetic"}, "notes_on_the_results": {"notes": ["Within 1.5 eV of the Fermi level the density of states, per eV and atom and averaged over about 0.1 eV, is highest (11.19) at −0.45 eV. It stays above half of that from −0.58 to −0.18 eV. Within 1.5 eV of the Fermi level it is lowest (0.29) at the lower end of that range.", "The remaining notes are on the crystal's structure and ground state.", "r²SCAN+rVV10 can choose the wrong magnetic order in a metal."]}, "run_times": {"this_property": ["Our DFT code, r²SCAN+rVV10 single point with density of states (5 atoms, 7×7×7 k-mesh, 13×13×13 k-mesh for the density of states, spin-polarised): 25 s on 4 vCPUs (AMD EPYC).", "Our DFT code, r²SCAN+rVV10 single point with density of states (5 atoms, 11×11×11 k-mesh, 13×13×13 k-mesh for the density of states, spin-polarised): 18 s on 16 vCPUs (AMD EPYC).", "Together these used 6.5 vCPU-minutes."]}}